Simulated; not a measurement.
{"formula": "Au4InP10", "space_group": "R3m", "property": "electric field gradients and quadrupole couplings", "method": {"name": "r²SCAN", "program": "dft", "known_error": "These runs use's own PAW data, which differ from the ground state's."}, "notes": ["The gradients are for atoms at rest. Vzz is the tensor's principal value of largest size. A coupling is the size of eQVzz/h, for the isotope's tabulated quadrupole moment Q (Stone, IAEA, INDC(NDS)-0833, 2021). A site's number counts its element's sites in the structure's order.", "Spin–orbit coupling is left out, which can move the gradients at and beside Au and In. In our tests it moved some heavy elements' by next to nothing, and Bi's in Bi₂Se₃ by over half.", "At In, P1, P2, P3 and P4, a coarser mesh of k-points may change the gradient by up to a quarter, or by 0.04 × 10²¹ V/m² where it is small."], "caution": "Some of these results are doubtful; see the notes after them.", "values": {"sites": {"Au1": {"Vzz_1e21_V_per_m2": -2.26, "asymmetry": 0.0, "Vzz_axis": "along c (towards a neighbouring P)", "isotope": "197Au", "quadrupole_coupling_size_MHz": 29.8, "highest_NQR_line_MHz": 14.9}, "Au2": {"Vzz_1e21_V_per_m2": 5.86, "asymmetry": 0.86, "Vzz_axis": "at right angles to c", "isotope": "197Au", "quadrupole_coupling_size_MHz": 77.5, "highest_NQR_line_MHz": 43.3}, "In": {"Vzz_1e21_V_per_m2": -8.72, "asymmetry": 0.0, "isotope": "115In", "quadrupole_coupling_size_MHz": 163, "highest_NQR_line_MHz": 27.1}, "P1": {"Vzz_1e21_V_per_m2": -6.06, "asymmetry": 0.0}, "P2": {"Vzz_1e21_V_per_m2": -7.43, "asymmetry": 0.86}, "P3": {"Vzz_1e21_V_per_m2": 5.2, "asymmetry": 0.88}, "P4": {"Vzz_1e21_V_per_m2": -6.27, "asymmetry": 0.05}}}, "structure": {"cell": {"a": 7.376, "c": 18.516}, "sites": [["Au", "3a", 0, 0, 0], ["Au", "9b", 0.1306, 0.8694, 0.4648], ["In", "3a", 0, 0, 0.5873], ["P", "3a", 0, 0, 0.1287], ["P", "9b", 0.158, 0.842, 0.3304], ["P", "9b", 0.1702, 0.8298, 0.8338], ["P", "9b", 0.1741, 0.8259, 0.9531]], "relaxed_in": "r²SCAN", "starting_structure": "a guess, made by putting other elements into another crystal's structure, and relaxing or resizing it with learned potentials"}, "ground_state": {"method": "r²SCAN", "program": "dft", "energy_above_hull_meV_per_atom": 18, "magnetic_order": "none"}, "notes_on_the_results": {"notes": ["By Löwdin's projections in the DFT code, Au1's d orbitals hold 9.61 electrons, and dxy + dx²−y² − (dxz + dyz)/2 − dz² is 0.00, with z along the axis of Vzz; Au2's d orbitals hold 9.61 electrons, and dxy + dx²−y² − (dxz + dyz)/2 − dz² is +0.03, with z along the axis of Vzz. These counts move charge from anions to cations, so they compare only between sites with like neighbours, and to about 0.03 electron. A positive imbalance makes Vzz more positive, but uneven p orbitals, which aren't counted, often outweigh it.", "The gradient at Au1 and Au2 is less sure than the known error says. Those of linear gold(I) were 11 to 38% too small, and those of square-planar gold(III) up to 1.9 mm/s off, most of all where the measured one is near zero.", "Where the asymmetry is near 1, Vzz's sign and axis say little."]}, "run_times": {"this_property": ["r²SCAN single point with electric field gradients (15 atoms, 9×9×9 k-mesh): 91 s on 4 vCPUs (Intel Xeon).", "r²SCAN single point with electric field gradients on a coarser k-mesh as a check (15 atoms, 7×7×7 k-mesh): 32 s on 4 vCPUs (Intel Xeon).", "r²SCAN single point (15 atoms, 7×7×7 k-mesh): 13 s on 16 vCPUs (AMD EPYC).", "Together these used 12 vCPU-minutes."]}}